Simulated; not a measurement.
{"material": "amorphous In₂O₃", "defect": "Al in place of In", "method": "These results are calculated by density functional theory, in the hybrid HSE06 unless a key names another functional. The film is modelled by 6 periodic cells, with no surface, which were chosen from 8 for a low energy and a wide gap. First the learned potential PET-MAD-S 1.6 quenched them from the melt at about 60 K/ps, with springs to keep hot anions from pairing. r²SCAN then aged each by keeping whichever of over 100 local disturbances lowered it, and r²SCAN+rVV10 relaxed it to zero stress. Plain r²SCAN then relaxed its atoms once more. Each site is a random In atom of a cell. The film only relaxes about the defect, and isn't melted or annealed with it, so an impurity that was there during growth may be bonded otherwise. Our plane-wave PAW DFT code relaxed each charge at fixed volume and spin, first in r²SCAN (500 eV) from distorted starts and from the neighbouring charges' structures, and then in HSE06 (450 eV) from the best of those, at the k-point (¼, ¼, ¼), with Γ too for the band edges. Spin–orbit coupling and zero-point motion are left out. Charged cells have Kumagai and Oba's correction, and vertical levels that of Gake et al., both in our own code, with the film's dielectric constants from perturbation theory in r²SCAN, at Γ in one to three of its cells.", "known_error": "In our tests, mostly on vacancies, H and main-group guests in oxides and nitrides, a site's thermodynamic level in HSE06 moved by 0.05 eV in VASP at the same structures (root mean square), by 0.2 in a cell four times as large, and by 0.2 with 60% more starts, which moved a mean of six sites by 0.1. Most hardly moved, and a few by 1 eV or more. Those starts moved HSE06's vertical levels by 0.4 eV, and formation energies in both HSE06 and r²SCAN by 0.2, apart from two sites in Si₃N₄. Where we compared them, HSE06's gaps of such cells lay from about 1.5 eV under measured ones (SiO₂ and AlN) to about 1 over (Nb₂O₅), so whether a level near an edge is in a real film's gap isn't settled.", "check_against_measurements": "In HSE06, eleven vertical levels in amorphous oxides were 0.9 eV from measured absorption, photoemission and detrapping energies (root mean square), which misses our bar of 0.6, though an absorption also has the attraction that these leave out. The error in a change was 1.2 eV, against 2.1 for predicting none. HSE06's thermodynamic levels in two silicate glasses failed against redox potentials in melts: under 80% of pairs were in order, and changes were worse than predicting none. A melt compensates each charge and these cells don't, and the errors follow the defect's charge, by about 1 eV for each unit.", "definitions": "A level is the Fermi level at which two relaxed charges are equal in energy, whatever barrier lies between them. A vertical level keeps the atoms of its first charge, and has no attraction between electron and hole. Each method's edges are its own highest filled and lowest empty levels of the same cell with nothing added. They can be tail states, and they and the film's own traps can lie on the miscoordinated atoms that a fast quench leaves. U is the level at which a charge gains an electron less that at which it loses one. It is given only at sites where every carrier is on or beside the defect, and the spin on the Al changes in both steps with no bond between anions made or broken, so its mean needn't be the difference of the mean levels. A carrier counts as spread if under about half of it lies in a sphere of 15 atoms' volume. So small a cell can't hold a shallow, hydrogen-like state. A state with no unpaired electron is spin-restricted. Each method has its own state of each charge, which is the lowest that it found, except that one with a spread carrier has to be 0.7 eV lower to count, and one with a carrier trapped elsewhere 0.5 eV. Charges that weren't tried can be lower, as the film itself can trap further carriers. A bond is any contact within 0.45 Å of the covalent radii's sum that no third atom bridges at over 80°. Formation energies have the Fermi level at the method's own valence edge, and exchange atoms with fcc Al and tetragonal In. They leave out what the glass itself gained, where undoing the defect shows a gain. If the Al held all the change, its formal valence would be the charge plus 3.", "charges_tried": ["+1", "0", "−1"], "sites": 6, "levels": [{"charges": "+1/0", "above_valence_edge_in_hse06_ev": {"mean": 0.58, "standard_deviation": 0.24, "sites": 6}, "below_conduction_edge_in_hse06_ev": {"mean": 1.54, "standard_deviation": 0.28, "sites": 6}, "above_valence_edge_by_site_in_hse06_ev": [0.29, 0.57, 0.71, 0.28, 0.86, 0.75], "above_valence_edge_where_all_carriers_are_on_or_beside_the_defect_in_hse06_ev": {"mean": 0.54, "standard_deviation": 0.25, "sites": 5}, "above_valence_edge_in_r2scan_ev": {"mean": -0.07, "standard_deviation": 0.22, "sites": 6}, "notes_on_hse06": ["At 5 of the 6 sites the spin changes on the atoms beside the Al, and hardly on the Al itself.", "At 1 of the 6 sites a carrier lies mainly on the film's atoms beyond the defect's first neighbours at charge +1, in a trap that the film has anyway or that the defect made."]}, {"charges": "0/−1", "above_valence_edge_in_hse06_ev": null, "below_conduction_edge_in_hse06_ev": null, "above_valence_edge_by_site_in_hse06_ev": [null, null, null, null, null, null], "notes_on_hse06": ["At all 6 sites there is no value, as a carrier is spread over the cell at charge −1."]}], "vertical_levels": [{"from_charge": "+1", "to_charge": "0", "above_valence_edge_in_hse06_ev": {"mean": 2.16, "standard_deviation": 0.2, "sites": 5}, "below_conduction_edge_in_hse06_ev": {"mean": 0.0, "standard_deviation": 0.2, "sites": 5}, "above_valence_edge_by_site_in_hse06_ev": [2.05, 2.3, 2.22, 1.86, 2.36, null], "notes_on_hse06": ["At 3 of the 6 sites it lies within the conduction band.", "At 1 of the 6 sites there is no value, as a carrier lay away from the defect, the orbital nearest the gap wasn't the defect's, the changed state wasn't found on it, or a calculation failed. The mean leaves such sites out."]}, {"from_charge": "0", "to_charge": "+1", "above_valence_edge_in_hse06_ev": {"mean": -0.15, "sites": 1}, "below_conduction_edge_in_hse06_ev": {"mean": 2.36, "sites": 1}, "above_valence_edge_by_site_in_hse06_ev": [null, null, null, null, -0.15, null], "notes_on_hse06": ["At 5 of the 6 sites there is no value, as a carrier lay away from the defect, the orbital nearest the gap wasn't the defect's, the changed state wasn't found on it, or a calculation failed. The mean leaves such sites out.", "At 1 of the 6 sites it lies within the valence band."]}], "states_in_hse06": [{"charge": "+1", "sites_by_where_its_carriers_lie": {"on or beside the defect": 5, "some trapped elsewhere in the film": 1}, "sites_where_it_is_the_lowest_of_the_charges_tried_somewhere_in_the_gap": 6, "sites_by_unpaired_electrons": {"1": 6}, "sites_by_element_with_most_spin": {"O": 6}, "the_guests_spin_and_bonds_are_of": "the 5 of these sites with no carrier elsewhere", "spin_on_the_added_Al_where_the_state_has_unpaired_electrons": {"mean": -0.01, "standard_deviation": 0.0, "sites": 5}, "bonds_of_the_added_Al": {"O": {"mean_number": 4.6, "mean_length_angstrom": 1.84}}, "formation_energy_in_r2scan_ev": {"mean": -3.21, "standard_deviation": 0.42, "sites": 6}}, {"charge": "0", "sites_where_it_is_the_lowest_of_the_charges_tried_somewhere_in_the_gap": 6, "sites_by_unpaired_electrons": {"0": 6}, "bonds_of_the_added_Al": {"O": {"mean_number": 4.8, "mean_length_angstrom": 1.88}}, "formation_energy_in_r2scan_ev": {"mean": -3.28, "standard_deviation": 0.31, "sites": 6}}, {"charge": "−1", "sites_by_where_its_carriers_lie": {"some spread over the cell": 6}, "sites_where_it_is_the_lowest_of_the_charges_tried_somewhere_in_the_gap": 0}], "film": {"cells": 6, "atoms_in_a_cell": {"In": 42, "O": 63}, "atoms_of_all_its_cells_by_number_of_bonds_in_r2scan": {"In": {"4": 3, "5": 90, "6": 153, "7": 6}, "O": {"3": 90, "4": 288}}, "density_in_r2scan_rvv10_g_per_cm3": 7.04, "static_dielectric_constant_in_r2scan": 15.31, "electronic_dielectric_constant_in_r2scan": 4.63, "gap_in_hse06_ev": 2.12, "gap_in_r2scan_ev": 1.12, "cells_found_to_trap_one_hole_stably_with_nothing_added_in_hse06": "6 of 6", "level_of_that_hole_above_valence_edge_in_hse06_ev": {"mean": 0.68, "standard_deviation": 0.09, "sites": 6}, "cells_found_to_trap_one_electron_stably_with_nothing_added_in_hse06": "0 of 6"}, "run_times": ["a batch of r²SCAN relaxations in our DFT code, 79 runs (105 atoms): 16 to 759 s each on 16 vCPUs (AMD EPYC, Intel Xeon).", "a batch of r²SCAN single points in our DFT code, 6 runs (105 atoms): 11 to 14 s each on 16 vCPUs (AMD EPYC).", "a batch of HSE06 relaxations in our DFT code, 33 runs (105 atoms): 86 to 3,709 s each on 16 vCPUs (AMD EPYC).", "a batch of HSE06 single points in our DFT code, 11 runs (105 atoms): 35 to 607 s each on 16 vCPUs (AMD EPYC)."]}